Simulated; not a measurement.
{"defect": "Y in place of Hf", "place": "2.8 Å from the electrode's outer plane at interface 1", "stack": "monoclinic HfO₂(010) between TiN(001) electrodes with 3.7 more O per nm²", "series": ["Y in place of the oxide's cation, in a stack of monoclinic HfO₂(010) between TiN(001) electrodes with 3.7 more O per nm², by its depth", "Impurities in place of the oxide's cation at interface 1, in a stack of monoclinic HfO₂(010) between TiN(001) electrodes with 3.7 more O per nm², by the element", "Y in place of the oxide's cation at the interface, for monoclinic HfO₂ between electrodes, by the electrode"], "model": "The clean cell has 296 atoms and an area of 107 Å², with sides of 10.6 and 10.7 Å. It repeats the electrode and the oxide with no vacuum, so it's a shorted capacitor with two interfaces, whose outer planes of metal are 21.8 Å apart. The electrode is 5 atomic planes of rock-salt TiN(001). It's strained by +2.5% and −3.0% in the plane, to fit the oxide, which has r²SCAN's lattice. The oxide has 4 O atoms beyond its formula for each interface. From interface 1 to 2, its planes of 8 cations have 12, 16, 16, 16, 16, 16, 16 and 12 O atoms before, between and after them. The learned potential PET-MAD annealed its faces from 2200 K, with springs that kept the electrode whole and the layers from mixing. r²SCAN took the lowest of 3 such stacks, tried 14 local disturbances on it (none of the last round lowered it by over 0.06 eV), and relaxed its atoms and period. It is one model, and a real interface has many structures. ", "method": "Plane-wave PAW DFT, with waves that fade out about a cutoff of 510 eV and end at 561, a shifted 2×2×1 k-mesh and 0.2 eV of Gaussian smearing, extrapolated to none. The meta-GGA r²SCAN relaxed all the atoms. The screened hybrid HSE06, the meta-GGA LAK and the GGA PBEsol are single points on its structures. Each functional's last run had a search for lower electronic states, and a free spin unless a note says otherwise. A hybrid gives the oxide the widest gap of these, and is the least suited to the metal. The learned potential PET-MAD relaxed 12 starts at this site. r²SCAN relaxed 4 of the resulting forms. Before r²SCAN's lowest form was chosen, another learned potential relaxed 64 distortions of the best so far, which gave no new form to try. The lattice is the clean stack's. Every formation energy includes r²SCAN's step to a 4×4×1 mesh, which is −0.02 eV. The oxide's band edges are its bulk's in the same functional, lined up by the potential at its inner atoms. The cell is neutral, so any charge on the defect comes from the electrodes, whose Fermi level sets it. Every value is for this cell's 9.4 × 10¹³ defects per cm², with no correction to a lone defect. Inside the oxide that density favours smaller charges, lowers a positive defect's levels and raises a negative one's. No value has vibrations or temperature.", "known_errors": "Against 10 measured barriers for electrons, in stacks with stoichiometric interfaces, HSE06 was 1.34 eV off on average (42% of their size), mostly too low. That failed our check, as it did no better between like cases than predicting no change. Against 8 measured barriers for electrons, in stacks with oxidised interfaces, HSE06 was 0.80 eV off on average (25% of their size), mostly too low. That failed our check, as it did no better between like cases than predicting no change. A defect's shift of the barrier had the measured sign in 9 of 9 cases in HSE06, as a median over sites, though 7 of those medians were under 0.1 eV. No formation energy or size of a shift was checked. Where this model's barriers differ from a real gate's, a defect inside the oxide can take another charge there, and its energy differs by about its charge times that. In r²SCAN, doubling the cell's area (at one k-point) lowered the formation energies of charged defects inside the oxide by 0.07 to 0.21 eV in HfO₂ (four cases, averaging 3.5% of their mean size) and by 0.4 to 0.5 eV in SiO₂ (three, 23%). It moved two in amorphous Al₂O₃ by −0.1 and +0.7 eV, the second of which had rebuilt the small cell's glass, and two at an interface by up to 0.06 eV. A harder search, from other random starts, agreed within 0.02 eV in 22 of 23 sampled cases, and lowered one O vacancy in a glass by 1.4 eV (23%). Both used only PET-MAD. Further starts from another learned potential lowered 5 of 50 cases by over 0.1 eV, by a median of 0.4 eV (19%) and up to 4.8, and the method says whether this case had those. No search annealed, so a lower form can still be missed, above all in a glass.", "conventions": "A formation energy exchanges atoms with hcp Y and hcp Hf. A solid element has its r²SCAN structure and no spin, and a hybrid's energy for a metal is a doubtful zero. Edges and peaks count from the Fermi level, and the near atoms' places from the defect, with z rising through the oxide from interface 1 to 2. The barrier runs from the Fermi level to the oxide's conduction edge. The bands' shift fades towards a far electrode because the two are shorted. The barrier's shift follows that of the bands back to the nearer interface, and a positive one raises the electrode's effective work function. A peak is one in the density of Kohn–Sham states on the oxide's atoms near the defect, between −5 and +2.8 eV, and isn't a charge transition level. An orbital of both spins that lay wholly on those atoms would count as two states.", "the_site_in_the_clean_stack_in_r²SCAN": [{"atom": "Hf131", "bonds_angstrom": ["O 1.95", "O 2.01", "O 2.12", "O 2.17", "O 2.19", "O 2.25"], "bader_charge": 2.72}], "formation_energy_eV": {"HSE06": -0.48, "LAK": -0.28, "r²SCAN": -0.36, "PBEsol": -0.32}, "electron_barrier_of_the_clean_interface_eV": {"HSE06": 1.96, "LAK": 1.81, "r²SCAN": 1.71, "PBEsol": 1.47}, "shift_of_that_barrier_eV": {"HSE06": 0.26, "LAK": 0.23, "r²SCAN": 0.22, "PBEsol": 0.19}, "agreement_of_the_functionals": {"formation_energy": "the same sign in all, with a spread of 0.20 eV, or 56% of its mean size", "shift_of_the_barrier": "the same sign in all, with a spread of 0.07 eV, or 31% of its mean size"}, "relaxed_structure": {"r²SCAN": {"bonds_angstrom": {"Y297": {"O121": 2.14, "O139": 2.15, "O147": 2.29, "O126": 2.32, "O127": 2.32, "O143": 2.5, "N98": 2.88, "O122": 2.96}}, "new_bonds_between_host_atoms_angstrom": {"O126–Hf130": 2.52}, "largest_move_of_a_host_atom_angstrom": {"within 5 Å": 0.32, "beyond": 0.07}, "near_atoms_angstrom": {"Y297": [0.0, 0.0, 0.0], "O121": [1.84, -0.57, -0.92], "O139": [-0.04, -1.57, 1.47], "O147": [-1.15, 1.11, 1.64], "O126": [-0.4, 2.14, -0.79], "O127": [-0.87, -1.93, -0.95], "O143": [1.61, 1.17, 1.5], "N98": [-0.5, -0.05, -2.84], "O122": [-2.82, 0.53, -0.74], "Ti104": [1.66, -0.55, -2.66], "Hf135": [-1.54, -2.84, 0.68], "Hf134": [-2.26, 2.49, 0.33], "Ti115": [-0.23, 2.0, -2.74], "O152": [-2.56, -1.51, 1.8], "Hf153": [0.3, 2.38, 2.67], "O151": [2.74, -1.43, 1.84], "Ti105": [-0.79, -2.14, -2.78]}}}, "electrons": {"HSE06": {"oxide_edges_nearest_the_defect_in_the_clean_stack_eV": {"valence": -3.72, "conduction": 1.96}, "those_edges_as_the_layer_of_defects_shifts_them_eV": {"valence": -3.54, "conduction": 2.14}, "peaks_that_it_adds_in_that_gap": "none found", "bader_electrons_gained_by_the_electrode": -0.29, "bader_charges": {"Y297": 2.27, "O121": -1.19, "O139": -1.35, "O147": -1.4, "O126": -1.38, "O127": -1.29, "O143": -1.4}, "their_changes_from_the_clean_stack": {"O121": 0.04, "O139": 0.0, "O147": 0.0, "O126": 0.0, "O127": 0.04, "O143": 0.01}, "spin_on_the_near_atoms_muB": 0.0, "shift_of_the_oxide's_bands_eV_by_distance_from_that_interface": {"5 Å": 0.18, "8 Å": 0.16, "11 Å": 0.12, "15 Å": 0.07, "18 Å": 0.03}}, "LAK": {"oxide_edges_nearest_the_defect_in_the_clean_stack_eV": {"valence": -2.99, "conduction": 1.81}, "those_edges_as_the_layer_of_defects_shifts_them_eV": {"valence": -2.84, "conduction": 1.97}, "peaks_that_it_adds_in_that_gap": "none found", "bader_electrons_gained_by_the_electrode": -0.29, "bader_charges": {"Y297": 2.27, "O121": -1.19, "O139": -1.35, "O147": -1.4, "O126": -1.37, "O127": -1.29, "O143": -1.41}, "their_changes_from_the_clean_stack": {"O121": 0.04, "O139": 0.0, "O147": 0.0, "O126": 0.0, "O127": 0.04, "O143": 0.0}, "spin_on_the_near_atoms_muB": 0.0, "shift_of_the_oxide's_bands_eV_by_distance_from_that_interface": {"5 Å": 0.16, "8 Å": 0.14, "11 Å": 0.1, "15 Å": 0.06, "18 Å": 0.02}}, "r²SCAN": {"oxide_edges_nearest_the_defect_in_the_clean_stack_eV": {"valence": -2.87, "conduction": 1.71}, "those_edges_as_the_layer_of_defects_shifts_them_eV": {"valence": -2.73, "conduction": 1.86}, "peaks_that_it_adds_in_that_gap": "none found", "bader_electrons_gained_by_the_electrode": -0.27, "bader_charges": {"Y297": 2.25, "O121": -1.16, "O139": -1.33, "O147": -1.38, "O126": -1.35, "O127": -1.27, "O143": -1.38}, "their_changes_from_the_clean_stack": {"O121": 0.04, "O139": 0.0, "O147": 0.0, "O126": 0.0, "O127": 0.04, "O143": 0.0}, "spin_on_the_near_atoms_muB": 0.0, "shift_of_the_oxide's_bands_eV_by_distance_from_that_interface": {"5 Å": 0.15, "8 Å": 0.14, "11 Å": 0.1, "15 Å": 0.06, "18 Å": 0.02}}, "PBEsol": {"oxide_edges_nearest_the_defect_in_the_clean_stack_eV": {"valence": -2.5, "conduction": 1.47}, "those_edges_as_the_layer_of_defects_shifts_them_eV": {"valence": -2.38, "conduction": 1.6}, "peaks_that_it_adds_in_that_gap": "none found", "bader_electrons_gained_by_the_electrode": -0.25, "bader_charges": {"Y297": 2.17, "O121": -1.11, "O139": -1.27, "O147": -1.32, "O126": -1.29, "O127": -1.21, "O143": -1.33}, "their_changes_from_the_clean_stack": {"O121": 0.03, "O139": 0.0, "O147": 0.0, "O126": 0.0, "O127": 0.04, "O143": 0.0}, "spin_on_the_near_atoms_muB": 0.0, "shift_of_the_oxide's_bands_eV_by_distance_from_that_interface": {"5 Å": 0.13, "8 Å": 0.12, "11 Å": 0.08, "15 Å": 0.05, "18 Å": 0.01}}}, "run_times": ["search of the defect's forms with the learned potential PET-MAD (296 atoms): 242 s on 16 vCPUs (AMD EPYC).", "relaxation with r²SCAN, 5 runs (296 atoms): 136 to 1,925 s each on 16 vCPUs (AMD EPYC, AMD EPYC 9755, AMD EPYC 9R45, Intel Xeon, Intel Xeon 6975P-C).", "single point with r²SCAN, 4 runs (296 atoms): 256 to 875 s each on 32 vCPUs (AMD EPYC, Intel Xeon).", "relaxations with a learned potential, and not DFT (296 atoms): 11 s on one shared H100.", "single point with HSE06, 2 runs (296 atoms): 191 to 221 s each on one H100.", "run in the DFT code that needed a larger machine (296 atoms): 3,117 s on 60 vCPUs (Intel Xeon).", "single point with LAK, 2 runs (296 atoms): 731 to 823 s each on 32 vCPUs (AMD EPYC).", "single point with PBEsol, 2 runs (296 atoms): 474 to 1,252 s each on 32 vCPUs (AMD EPYC, Intel Xeon)."]}